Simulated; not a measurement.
{"material": "NiAl(110) on TaN-ended Ta₂N(11−21) (ε-Fe₂N structure)", "family": "metal films on conducting carbides and nitrides", "design": {"metal": "NiAl(110)", "substrate": "Ta2N(11-21):TaN"}, "interface": "NiAl(110) on TaN-ended Ta₂N(11−21) (ε-Fe₂N structure)", "metal_structure": "caesium chloride", "model": "A clean film on a clean face, at 0 K. It is strained to a common cell with at least six of its atoms to a layer, and never to a smaller one or a multiple of that, even where the two lattices match, so it usually meets the face at many different sites. The work of adhesion is the work to part them, or twice the metal's surface energy if that is less. The contact angle follows from it by the Young–Dupré equation.", "method": "r²SCAN+rVV10 with PAW at 450 eV, in the DFT code. The learned potential PET-MAD searched for the face's reconstruction and the film's placing, and DFT relaxed the lowest that it found, with the ceramic's lower half held and the film's outer layers rigid. There is no dipole correction. The metal's surface energy is for the film's own strain, by r²SCAN+rVV10, with its own PAW datasets and a smooth cutoff centred on 480 eV. The crystal was strained in the plane as the film is, and its planes' spacing was relaxed. A slab of eight such planes, with one cell in the plane and so no room to reconstruct, was relaxed, and counted from that crystal. With no strain that method gives 2.00 J/m², against 2.00 at 450 eV in the DFT code. Each material's crystal, the ceramic's surface energy and an insulator's band edges were calculated once beforehand, and aren't among this design's timed runs. The crystals and edges are from the DFT code, and a surface energy whose method isn't given above is from the DFT code.", "check_against_measurements": {"summary": "The work of adhesion was compared with published wetting, mostly read at second hand (Samsonov 1980, Xiao 1996, Nicholas 1998, Frage 2002, and others). Nearly all is of liquid drops, whose works were divided by 0.78, the median ratio of the liquids' measured tensions to the calculated surface energies. Only six pairs on these crystals were scored, too few for a verdict. Changes between Ag, Cu, Co and Ni on TiN were 0.89 J/m² off, against 1.68 for predicting none. The one change of substrate was 2.7 J/m² off, against a single doubtful angle for Co on ZrN, so the least change is supported only for a change of metal. On TiN and TiC, Ag, Cu, Co and Sn came out 0.5 to 1.2 J/m² too high. Pairs that reacted in the laboratory or were disputed were left out, though some are allowed here, such as Co on TiC. The angle was not scored, and the height is unchecked. Those six are all on the rock salt structure. Two that were found later, Cu on Mo₂C and Ag on Ti₂SnC, were missed by 0.1 and 0.2 J/m². The second was calculated to wet fully, so its value is just twice silver's surface energy. The other structures are unchecked, as are films of Sb, Bi and compounds.", "properties": {"work of adhesion": {"bar": "missed, with an error in a change of 1.30 J/m² where at most 0.45 was allowed, on 4 independent changes where 8 were needed", "least_change_taken_as_resolved": "1.5 J/m²"}}}, "warnings": ["This face's ending names its highest atoms, or an ionic crystal's highest cation, which needn't make up its whole outer plane.", "The film is perfectly ordered, and none of its elements is let gather at a face. Its contact angle is only formal."], "caution": "Some of these results are doubtful; see the notes after them.", "work_of_adhesion_J_per_m2": 3.49, "work_to_part_J_per_m2": 3.49, "work_to_part_before_sides_relax_J_per_m2": 4.08, "work_to_part_by_PET_MAD_J_per_m2": 3.09, "given_back_as_sides_relax_J_per_m2": {"film": 0.24, "ceramic": 0.35}, "contact_angle_degrees": 47, "metal_surface_energy_J_per_m2": 2.07, "ceramic_surface_energy_mean_of_both_faces_J_per_m2": 2.89, "first_layer_above_highest_ceramic_atom_angstrom": 2.14, "first_layer_to_nearest_ceramic_atom": {"Al–Ta": {"least_angstrom": 2.67, "mean_angstrom": 2.8, "film_atoms": 8, "film_atoms_near_the_least": 8, "near_means_within_angstrom": 0.35}, "Al–N": {"least_angstrom": 2.11, "mean_angstrom": 3.11, "film_atoms": 8, "film_atoms_near_the_least": 2, "near_means_within_angstrom": 0.35}, "Ni–Ta": {"least_angstrom": 2.43, "mean_angstrom": 2.55, "film_atoms": 8, "film_atoms_near_the_least": 7, "near_means_within_angstrom": 0.35}, "Ni–N": {"least_angstrom": 2.9, "mean_angstrom": 3.23, "film_atoms": 8, "film_atoms_near_the_least": 4, "near_means_within_angstrom": 0.35}}, "in_the_top_angstrom_of_a_cell_of_the_bare_face": "2 N and 6 Ta", "area_angstrom2": 102.1, "film_principal_strains": [0.0783, 0.0253], "angle_as_laid_between_film_shortest_in_plane_bond_and_face_shortest_repeat_degrees": 9.6, "k_mesh": [4, 2, 1], "crystals": ["Ta₂N is indexed in P-31m, with a = 5.279 Å, c = 4.921 Å, as DFT relaxed it. It started from the Materials Project's entry mp-1079438, which PET-MAD relaxed first.", "NiAl is indexed in Pm-3m, with a = 2.857 Å, as DFT relaxed it. It started from the Crystallography Open Database's entry 9008802, which PET-MAD relaxed first."], "structure_relaxed_by_PET_MAD": {"cell_angstrom": [[7.217, 0.0, 0.0], [-2.849, 14.149, 0.0], [0.0, 0.0, 27.245]], "elements": ["Ta", "Ta", "Ta", "Ta", "Ta", "Ta", "N", "N", "Ta", "Ta", "Ta", "Ta", "Ta", "Ta", "N", "N", "N", "N", "Ta", "Ta", "Ta", "Ta", "Ta", "Ta", "N", "N", "Ta", "Ta", "Ta", "Ta", "Ta", "Ta", "N", "N", "N", "N", "Ta", "Ta", "Ta", "Ta", "Ta", "Ta", "N", "N", "Ta", "Ta", "Ta", "Ta", "Ta", "Ta", "N", "N", "N", "N", "Ta", "Ta", "Ta", "Ta", "Ta", "Ta", "N", "N", "Ta", "Ta", "Ta", "Ta", "Ta", "Ta", "N", "N", "N", "N", "Al", "Al", "Al", "Al", "Al", "Al", "Al", "Al", "Ni", "Ni", "Ni", "Ni", "Ni", "Ni", "Ni", "Ni", "Al", "Al", "Al", "Al", "Al", "Al", "Al", "Al", "Ni", "Ni", "Ni", "Ni", "Ni", "Ni", "Ni", "Ni", "Al", "Al", "Al", "Al", "Al", "Al", "Al", "Al", "Ni", "Ni", "Ni", "Ni", "Ni", "Ni", "Ni", "Ni", "Al", "Al", "Al", "Al", "Al", "Al", "Al", "Al", "Ni", "Ni", "Ni", "Ni", "Ni", "Ni", "Ni", "Ni"], "positions_angstrom": [[2.272, 10.108, 13.555], [3.644, 2.914, 13.543], [0.095, 7.568, 13.612], [1.815, 0.514, 13.523], [4.234, 12.399, 13.552], [5.423, 5.248, 13.576], [-0.893, 12.592, 13.255], [0.36, 5.488, 13.452], [-0.793, 10.488, 13.256], [0.647, 3.395, 13.21], [1.21, 12.782, 13.459], [2.518, 5.714, 13.207], [4.46, 8.111, 13.32], [6.115, 1.056, 13.337], [4.319, 10.306, 13.257], [5.721, 3.156, 13.457], [0.717, 9.224, 12.374], [2.143, 2.201, 12.26], [-1.057, 12.718, 11.216], [0.276, 5.645, 11.283], [4.156, 10.378, 11.182], [5.602, 3.29, 11.224], [2.216, 8.01, 11.339], [3.702, 0.951, 11.298], [4.339, 8.246, 11.164], [5.809, 1.157, 11.166], [3.137, 13.191, 10.971], [4.559, 6.136, 10.933], [-0.756, 8.483, 10.943], [0.686, 1.411, 10.908], [1.188, 10.802, 10.895], [2.633, 3.775, 10.895], [0.756, 7.27, 9.948], [2.206, 0.212, 9.913], [4.611, 11.992, 9.895], [6.029, 4.9, 9.907], [4.183, 8.392, 8.951], [5.608, 1.317, 8.951], [0.828, 13.107, 8.95], [2.253, 6.033, 8.95], [-1.102, 10.75, 8.95], [0.323, 3.676, 8.95], [1.012, 10.988, 8.749], [2.437, 3.913, 8.749], [1.205, 8.873, 8.577], [2.63, 1.798, 8.577], [3.141, 11.264, 8.512], [4.566, 4.19, 8.512], [-2.169, 13.609, 8.568], [-0.744, 6.535, 8.568], [4.808, 9.898, 5.509], [6.233, 2.823, 5.509], [2.747, 7.588, 7.636], [4.171, 0.513, 7.636], [0.828, 11.184, 6.603], [2.252, 4.109, 6.603], [-1.09, 8.774, 6.528], [0.334, 1.699, 6.528], [2.791, 13.482, 6.634], [4.216, 6.408, 6.634], [-2.313, 13.731, 6.272], [-0.888, 6.657, 6.272], [-2.051, 11.605, 6.443], [-0.627, 4.531, 6.443], [-0.195, 13.973, 6.319], [1.23, 6.898, 6.319], [3.169, 9.295, 6.433], [4.594, 2.221, 6.433], [1.272, 12.807, 5.5], [2.696, 5.732, 5.5], [1.003, 9.068, 6.25], [2.428, 1.993, 6.25], [5.675, 3.09, 15.617], [7.905, 5.277, 15.59], [5.556, 8.855, 15.765], [10.336, 6.938, 15.655], [7.756, 10.49, 15.762], [5.066, 13.938, 15.86], [9.996, 12.041, 15.821], [10.469, 1.445, 15.789], [5.499, 0.369, 15.652], [8.136, 2.391, 15.642], [5.584, 6.448, 15.756], [10.346, 4.343, 15.62], [7.981, 7.873, 15.939], [5.327, 11.349, 15.912], [10.271, 9.386, 15.871], [7.535, 13.162, 15.891], [6.813, 1.566, 17.691], [9.2, 3.373, 17.682], [6.722, 6.896, 17.789], [11.58, 5.147, 17.651], [9.079, 8.678, 17.844], [6.482, 12.206, 17.817], [4.158, 10.416, 17.794], [8.828, 13.959, 17.794], [11.639, 2.539, 17.71], [6.769, 4.189, 17.598], [4.281, 7.782, 17.742], [9.142, 5.965, 17.688], [6.633, 9.59, 17.792], [4.002, 13.036, 17.792], [8.905, 11.309, 17.812], [9.222, 0.745, 17.766], [5.587, 3.35, 19.724], [7.937, 5.119, 19.724], [5.421, 8.656, 19.724], [10.287, 6.888, 19.724], [7.771, 10.425, 19.724], [5.255, 13.962, 19.724], [10.121, 12.194, 19.724], [10.454, 1.582, 19.724], [5.67, 0.697, 19.724], [8.02, 2.466, 19.724], [5.504, 6.003, 19.724], [10.37, 4.235, 19.724], [7.854, 7.772, 19.724], [5.338, 11.309, 19.724], [10.204, 9.541, 19.724], [7.688, 13.078, 19.724], [6.845, 1.582, 21.744], [9.196, 3.35, 21.744], [6.679, 6.888, 21.744], [11.546, 5.119, 21.744], [9.029, 8.656, 21.744], [6.513, 12.194, 21.744], [4.163, 10.425, 21.744], [8.863, 13.962, 21.744], [11.629, 2.466, 21.744], [6.762, 4.235, 21.744], [4.246, 7.772, 21.744], [9.112, 6.003, 21.744], [6.596, 9.541, 21.744], [4.08, 13.078, 21.744], [8.946, 11.309, 21.744], [9.279, 0.697, 21.744]]}, "structure_relaxed_by_DFT": {"cell_angstrom": [[7.217, 0.0, 0.0], [-2.849, 14.149, 0.0], [0.0, 0.0, 27.245]], "elements": ["Ta", "Ta", "Ta", "Ta", "Ta", "Ta", "N", "N", "Ta", "Ta", "Ta", "Ta", "Ta", "Ta", "N", "N", "N", "N", "Ta", "Ta", "Ta", "Ta", "Ta", "Ta", "N", "N", "Ta", "Ta", "Ta", "Ta", "Ta", "Ta", "N", "N", "N", "N", "Ta", "Ta", "Ta", "Ta", "Ta", "Ta", "N", "N", "Ta", "Ta", "Ta", "Ta", "Ta", "Ta", "N", "N", "N", "N", "Ta", "Ta", "Ta", "Ta", "Ta", "Ta", "N", "N", "Ta", "Ta", "Ta", "Ta", "Ta", "Ta", "N", "N", "N", "N", "Al", "Al", "Al", "Al", "Al", "Al", "Al", "Al", "Ni", "Ni", "Ni", "Ni", "Ni", "Ni", "Ni", "Ni", "Al", "Al", "Al", "Al", "Al", "Al", "Al", "Al", "Ni", "Ni", "Ni", "Ni", "Ni", "Ni", "Ni", "Ni", "Al", "Al", "Al", "Al", "Al", "Al", "Al", "Al", "Ni", "Ni", "Ni", "Ni", "Ni", "Ni", "Ni", "Ni", "Al", "Al", "Al", "Al", "Al", "Al", "Al", "Al", "Ni", "Ni", "Ni", "Ni", "Ni", "Ni", "Ni", "Ni"], "positions_angstrom": [[2.282, 10.089, 13.544], [3.622, 2.929, 13.528], [0.076, 7.562, 13.574], [1.803, 0.513, 13.522], [4.23, 12.403, 13.511], [5.417, 5.261, 13.568], [-0.91, 12.58, 13.289], [0.378, 5.474, 13.465], [-0.785, 10.49, 13.24], [0.646, 3.39, 13.204], [1.21, 12.784, 13.434], [2.55, 5.692, 13.062], [4.489, 8.131, 13.282], [6.084, 1.046, 13.337], [4.326, 10.285, 13.27], [5.721, 3.156, 13.483], [0.716, 9.214, 12.346], [2.134, 2.175, 12.244], [-1.049, 12.711, 11.218], [0.275, 5.648, 11.276], [4.159, 10.397, 11.19], [5.598, 3.307, 11.239], [2.218, 8.022, 11.318], [3.702, 0.941, 11.292], [4.338, 8.258, 11.134], [5.791, 1.167, 11.164], [3.129, 13.186, 10.931], [4.54, 6.128, 10.91], [-0.759, 8.493, 10.923], [0.67, 1.396, 10.912], [1.233, 10.806, 10.897], [2.669, 3.74, 10.878], [0.743, 7.277, 9.944], [2.194, 0.215, 9.918], [4.634, 12.011, 9.89], [6.046, 4.917, 9.905], [4.183, 8.392, 8.951], [5.608, 1.317, 8.951], [0.828, 13.107, 8.95], [2.253, 6.033, 8.95], [-1.102, 10.75, 8.95], [0.323, 3.676, 8.95], [1.012, 10.988, 8.749], [2.437, 3.913, 8.749], [1.205, 8.873, 8.577], [2.63, 1.798, 8.577], [3.141, 11.264, 8.512], [4.566, 4.19, 8.512], [-2.169, 13.609, 8.568], [-0.744, 6.535, 8.568], [4.808, 9.898, 5.509], [6.233, 2.823, 5.509], [2.747, 7.588, 7.636], [4.171, 0.513, 7.636], [0.828, 11.184, 6.603], [2.252, 4.109, 6.603], [-1.09, 8.774, 6.528], [0.334, 1.699, 6.528], [2.791, 13.482, 6.634], [4.216, 6.408, 6.634], [-2.313, 13.731, 6.272], [-0.888, 6.657, 6.272], [-2.051, 11.605, 6.443], [-0.627, 4.531, 6.443], [-0.195, 13.973, 6.319], [1.23, 6.898, 6.319], [3.169, 9.295, 6.433], [4.594, 2.221, 6.433], [1.272, 12.807, 5.5], [2.696, 5.732, 5.5], [1.003, 9.068, 6.25], [2.428, 1.993, 6.25], [5.679, 3.042, 15.589], [7.933, 5.278, 15.541], [5.55, 8.875, 15.716], [10.356, 6.892, 15.556], [7.742, 10.496, 15.721], [5.057, 13.935, 15.837], [10.018, 12.0, 15.78], [10.481, 1.418, 15.732], [5.498, 0.271, 15.598], [8.114, 2.37, 15.581], [5.614, 6.49, 15.696], [10.342, 4.308, 15.581], [7.987, 7.873, 15.883], [5.332, 11.373, 15.862], [10.251, 9.336, 15.83], [7.542, 13.151, 15.846], [6.796, 1.556, 17.626], [9.184, 3.371, 17.606], [6.727, 6.883, 17.725], [11.596, 5.161, 17.559], [9.069, 8.666, 17.782], [6.474, 12.217, 17.754], [4.155, 10.406, 17.712], [8.824, 13.976, 17.73], [11.601, 2.586, 17.634], [6.76, 4.182, 17.51], [4.28, 7.768, 17.669], [9.146, 5.95, 17.614], [6.632, 9.588, 17.728], [3.989, 13.011, 17.726], [8.884, 11.31, 17.738], [9.227, 0.778, 17.699], [5.583, 3.35, 19.64], [7.933, 5.118, 19.64], [5.417, 8.656, 19.64], [10.283, 6.887, 19.64], [7.767, 10.424, 19.64], [5.25, 13.962, 19.64], [10.117, 12.193, 19.64], [10.449, 1.581, 19.64], [5.666, 0.696, 19.64], [8.016, 2.465, 19.64], [5.5, 6.003, 19.64], [10.366, 4.234, 19.64], [7.85, 7.771, 19.64], [5.334, 11.309, 19.64], [10.2, 9.54, 19.64], [7.684, 13.077, 19.64], [6.841, 1.581, 21.66], [9.191, 3.35, 21.66], [6.675, 6.887, 21.66], [11.541, 5.118, 21.66], [9.025, 8.656, 21.66], [6.509, 12.193, 21.66], [4.158, 10.424, 21.66], [8.859, 13.962, 21.66], [11.624, 2.465, 21.66], [6.758, 4.234, 21.66], [4.242, 7.771, 21.66], [9.108, 6.003, 21.66], [6.592, 9.54, 21.66], [4.075, 13.077, 21.66], [8.942, 11.309, 21.66], [9.274, 0.697, 21.66]]}, "notes_on_the_results": {"warnings": ["To fit the cell, the film's area is enlarged by over 5%, and it's strained by over 7% in one direction, far more than a thick film would hold. The metal's surface energy is that strained film's. The comparison with measurements used unstrained ones, so it doesn't test this one.", "The work to part, the contact angle and any cap on the work of adhesion are the strained film's too. A thick film or a drop would shed the strain, and its values would need a less strained cell."]}, "run_times": ["search of a film's placings with PET-MAD (136 atoms): 145 s on 16 vCPUs (AMD EPYC).", "r²SCAN+rVV10 relaxation of a slab, 5 runs (64 to 136 atoms): 80 to 855 s each on 16 vCPUs (AMD EPYC, Intel Xeon).", "r²SCAN+rVV10 relaxation of a metal's crystal and slab, 2 runs (16 atoms): 19 to 76 s each on 16 vCPUs (AMD EPYC, Intel Xeon)."]}